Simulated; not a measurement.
{"formula": "Sc3NiPd2Al3", "space_group": "P-62m", "property": "orbital make-up of the electronic states", "method": {"name": "r²SCAN, with Löwdin's projections of the states", "program": "our DFT code", "known_error": "In our tests on 61 crystals, our DFT code and VASP agreed within 0.05 eV on a centre and 1 point on a share nine times in ten, but another choice of orbitals often changes a share by 10 to 60% of itself, and typically moves a centre by 0.1 eV, or by 0.3 for an early metal's d and 0.7 for a metal's p."}, "notes": ["Our DFT code projects the states on free atoms' orbitals, made orthogonal by Löwdin's method, and our own script averages over energy, so counts and shares are approximate.", "A shell's centre is the mean energy of the middle 80% of its filled states, over all its element's atoms, and its marks are the means around their 10% and 90% points. Its count includes its share of the bonds, so a formally empty shell has one too.", "Energies are from the Fermi level, and states are counted down to −12 eV, or −17 for Sc 3d and Al 3p. A shell may have gaps between its marks, so its centre is a mean and needn't be a level. Weight in a distant band can pull a mark far out, and the centre too.", "Densities of states are of both spins, and are converged to about 5%, except beside narrow peaks and in dips. Those at the Fermi level are averaged over about 0.1 eV, so beside a steep edge they take in its tail.", "The rest of the states lies in shells that aren't named, such as most elements' outer s, or in no orbital, as between the atoms. Most metals' empty p shells aren't projected on, so their neighbours' counts and shares take in part of that weight.", "The d shell of Sc is wide enough to take in part of the neighbours' states, so its weight in the filled states and at the Fermi level can be too high."], "structure": {"cell": {"a": 6.997, "c": 3.588}, "sites": [["Sc", "3f", 0.4048, 0, 0], ["Ni", "1a", 0, 0, 0], ["Pd", "2d", "1/3", "2/3", 0.5], ["Al", "3g", 0.76, 0, 0.5]], "relaxed_in": "r²SCAN", "starting_structure": "a calculated one from the Open Quantum Materials Database"}, "values": {"filled_shells": {"Sc 3d": {"electrons_per_atom": 1.8, "centre_eV": -2.13, "lower_mark_eV": -4.9, "upper_mark_eV": -0.2}, "Ni 3d": {"electrons_per_atom": 8.9, "centre_eV": -2.17, "lower_mark_eV": -3.2, "upper_mark_eV": -1.1}, "Pd 4d": {"electrons_per_atom": 9.3, "centre_eV": -3.84, "lower_mark_eV": -4.6, "upper_mark_eV": -2.7}, "Al 3p": {"electrons_per_atom": 2.5, "centre_eV": -2.86, "lower_mark_eV": -6.0, "upper_mark_eV": -0.4}}, "states_at_the_fermi_level_per_eV_per_atom": 0.69, "mean_states_per_eV_per_atom_in_ranges_from_the_fermi_level": {"−1.5 to 0 eV": 0.55, "−0.3 to 0 eV": 0.71, "0 to 0.3 eV": 0.71, "0 to 1.5 eV": 0.57}, "shares_at_the_fermi_level_percent": {"Sc 3d": 45, "Al 3p": 28, "Ni 3d": 7, "Pd 4d": 5, "the rest": 14}, "states_at_the_fermi_level_per_eV_per_atom_of_its_element": {"Sc 3d": 0.94, "Ni 3d": 0.45, "Pd 4d": 0.16, "Al 3p": 0.58}}, "ground_state": {"method": "r²SCAN", "program": "our DFT code", "energy_above_hull_meV_per_atom": 0, "magnetic_order": "none"}, "notes_on_the_results": {"notes": ["Within 1.5 eV of the Fermi level the density of states, per eV and atom and averaged over about 0.1 eV, is highest (1.22) at the upper end of that range. Within 1.5 eV of the Fermi level it is lowest (0.35) at +0.80 eV."]}, "run_times": {"this_property": ["Our DFT code, r²SCAN single point with density of states (9 atoms, 360 k-points, 2,178-point k-mesh for the density of states): 21 s on 16 vCPUs (AMD EPYC)."]}}